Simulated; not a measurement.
{"formula": "YAuIn", "space_group": "P-62m", "property": "electric field gradients and quadrupole couplings", "method": {"name": "r²SCAN", "program": "dft", "known_error": "These runs use's own PAW data, which differ from the ground state's."}, "notes": ["The gradients are for atoms at rest. Vzz is the tensor's principal value of largest size. A coupling is the size of eQVzz/h, for the isotope's tabulated quadrupole moment Q (Stone, IAEA, INDC(NDS)-0833, 2021). A site's number counts its element's sites in the structure's order.", "Spin–orbit coupling is left out, which can move the gradients at and beside Au and In. In our tests it moved some heavy elements' by next to nothing, and Bi's in Bi₂Se₃ by over half."], "caution": "Some of these results are doubtful; see the notes after them.", "values": {"sites": {"Y": {"Vzz_1e21_V_per_m2": -3.42, "asymmetry": 0.69}, "Au1": {"Vzz_1e21_V_per_m2": 15.5, "asymmetry": 0.0, "Vzz_axis": "along c", "isotope": "197Au", "quadrupole_coupling_size_MHz": 205, "highest_NQR_line_MHz": 103}, "Au2": {"Vzz_1e21_V_per_m2": 18.9, "asymmetry": 0.0, "Vzz_axis": "along c", "isotope": "197Au", "quadrupole_coupling_size_MHz": 251, "highest_NQR_line_MHz": 125}, "In": {"Vzz_1e21_V_per_m2": -6.5, "asymmetry": 0.45, "isotope": "115In", "quadrupole_coupling_size_MHz": 121, "highest_NQR_line_MHz": 19.9}}}, "structure": {"cell": {"a": 7.756, "c": 3.935}, "sites": [["Y", "3f", 0.4034, 0, 0], ["Au", "1a", 0, 0, 0], ["Au", "2d", "1/3", "2/3", 0.5], ["In", "3g", 0.7378, 0, 0.5]], "relaxed_in": "r²SCAN", "starting_structure": "a measured one from the Crystallography Open Database"}, "ground_state": {"method": "r²SCAN", "program": "dft", "energy_above_hull_meV_per_atom": 0, "magnetic_order": "none"}, "notes_on_the_results": {"notes": ["At Au1, a coarser mesh of k-points changes the gradient by 17%.", "At Au2, a coarser mesh of k-points changes the gradient by 5%.", "By Löwdin's projections in the DFT code, Au1's d orbitals hold 9.56 electrons, and dxy + dx²−y² − (dxz + dyz)/2 − dz² is +0.01, with z along the axis of Vzz; Au2's d orbitals hold 9.55 electrons, and dxy + dx²−y² − (dxz + dyz)/2 − dz² is −0.02, with z along the axis of Vzz. These counts move charge from anions to cations, so they compare only between sites with like neighbours, and to about 0.03 electron. A positive imbalance makes Vzz more positive, but uneven p orbitals, which aren't counted, often outweigh it.", "The gradient at Au1 and Au2 is less sure than the known error says. Those of linear gold(I) were 11 to 38% too small, and those of square-planar gold(III) up to 1.9 mm/s off, most of all where the measured one is near zero.", "At Y and In, a coarser mesh of k-points may change the gradient by up to a quarter, or by 0.04 × 10²¹ V/m² where it is small.", "The remaining notes are on the crystal's structure and ground state.", "Learned potentials relaxed some other structures of this formula and put them higher, and DFT didn't calculate them, so one may still be lower."]}, "run_times": {"this_property": ["r²SCAN single point with electric field gradients (9 atoms, 2,541 k-points): 1.8 min on 4 vCPUs (Intel Xeon).", "r²SCAN single point with electric field gradients on a coarser k-mesh as a check (9 atoms, 1,024 k-points): 62 s on 4 vCPUs (Intel Xeon).", "r²SCAN single point (9 atoms, 588 k-points): 38 s on 4 vCPUs (AMD EPYC).", "Together these used 14 vCPU-minutes."]}}